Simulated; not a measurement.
{"formula": "WCl6", "space_group": "R-3", "property": "relaxed structure and ground state", "method": {"name": "PBEsol", "program": "dft", "in_general": "The crystal is relaxed with density functional theory in a plane-wave PAW code, using PBEsol, a GGA functional, with spin. DFT starts from a learned potential's guess (PET-MAD or PET-OMat) where that lies near the starting structure, and from the starting structure too where the guess goes far. A few collinear magnetic orders are tried wherever a moment survives, and the relaxation keeps the starting symmetry unless such an order lowers it. All this is at 0 K, for perfectly ordered crystals, without zero-point energy, spin–orbit coupling, a Hubbard U or long-range dispersion forces."}, "structure": {"cell": {"a": 6.243, "c": 16.86}, "sites": [["W", "3a", 0, 0, 0], ["Cl", "18f", 0.0065, 0.3024, 0.0783]], "relaxed_in": "PBEsol", "starting_structure": "a measured one from the Crystallography Open Database", "before_relaxation": {"space_group": "R-3", "cell": {"a": 6.088, "c": 16.68}, "sites": [["W", "3a", 0, 0, 0], ["Cl", "18f", 0, 0.295, 0.08]]}}, "values": {"volume_Å3_per_atom": 27.1, "density_g_per_cm3": 3.47, "formation_energy_eV_per_atom": -0.93, "band_gap_eV": 1.69, "least_direct_gap_eV": 1.78, "magnetic_order": "none"}, "measured": ["Measured at an unlisted temperature: a = 6.088 Å and c = 16.680 Å (Recueil des Travaux Chimiques des Pays-Bas et de la Belgique 62, 197, 1943; COD 1537510). Cells that old were often given in kX units, and so may be 0.2% too short. The relaxed volume is 6.3% larger. In the measured cell, the relaxed fractional coordinates put every atom within 0.06 Å of its measured place."], "notes_on_the_results": {"notes": ["Relaxed WCl₆: space group R-3, 7 atoms in the primitive cell, 27.10 Å³ per atom, 3.47 g/cm³", "Neighbours: W has 6 Cl at 2.29 Å [WCl₆ octahedron]. Cl has 1 W at 2.29 Å.", "The strongest bonds, judged by their lengths, form separate WCl₆ groups, and the shortest contact between those is Cl–Cl at 3.57 Å.", "Formation energy: −0.930 eV per atom, from bcc W (space group Im-3m) and Cl₂ molecules.", "Magnetism: no moments survive from a start with parallel spins.", "Band gap (PBEsol): 1.69 eV, indirect, from the zone-boundary point k = (0, 0.5, 1) to Γ. The least direct gap is 1.78 eV, at the zone-boundary point k = (0, 0.5, 1). Here k is in the reciprocal axes of the conventional cell."]}, "run_times": {"this_calculation": ["PBEsol single point (7 atoms, 4×4×4 k-mesh, spin-polarised): 4 s on 4 vCPUs (AMD EPYC).", "PBEsol relaxation, 2 runs (7 atoms): 5 s (4×4×4 k-mesh, 6 steps) and 9 s (6×6×6 k-mesh, 5 steps) on 4 vCPUs (AMD EPYC).", "PBEsol single point with band energies, 3 runs (7 atoms, 4×4×4 k-mesh): from 3 s (bands at 15 k-points) to 5 s (bands at 33 k-points) on 4 vCPUs (AMD EPYC), summing to 13 s.", "Together these used 2.1 vCPU-minutes."]}}